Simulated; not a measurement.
{"formula": "BaAl4Se7", "space_group": "Pc", "property": "Bader charges", "method": {"name": "r²SCAN+rVV10, with Bader's analysis of the density", "program": "our DFT code", "known_error": "In our tests on over 100 crystals, our DFT code's and VASP's mean charges of an element differed by 0.01 e in the median, and by about 0.3 e at most, in perchlorates, where our DFT code's match a calculation with all the electrons."}, "notes": ["Sites are numbered by element in the order of the structure's list, and are given only where an element's atoms differ by 0.05 e or more.", "A Bader charge is not an oxidation state: in a salt it's usually smaller, and in an alloy it also counts how the atoms share the space.", "Our own script averages the atoms' charges, and gives any maximum of the density on a bond between two like atoms of a non-metal or metalloid to those atoms.", "The remaining notes are on the crystal's structure and ground state.", "The gap in r²SCAN+rVV10 is typically 20 to 30% too narrow, by our tests."], "structure": {"cell": {"a": 7.652, "b": 6.523, "c": 14.704, "beta": 121.17}, "sites": [["Ba", "2a", 0, 0.1444, 0], ["Al", "2a", 0.0739, 0.3452, 0.3184], ["Al", "2a", 0.3296, 0.1345, 0.8209], ["Al", "2a", 0.559, 0.338, 0.3051], ["Al", "2a", 0.5652, 0.4882, 0.0445], ["Se", "2a", 0.0025, -0.0003, 0.2673], ["Se", "2a", 0.2393, 0.394, 0.5025], ["Se", "2a", 0.2402, 0.4791, 0.739], ["Se", "2a", 0.4703, 0.0125, 0.2253], ["Se", "2a", 0.5596, 0.1358, 0.0061], ["Se", "2a", 0.7481, 0.4745, 0.7401], ["Se", "2a", 0.7788, 0.3522, 0.4913]], "relaxed_in": "r²SCAN+rVV10", "starting_structure": "a measured one from the Crystallography Open Database"}, "values": {"mean_charges_e": {"Ba": 1.57, "Al": 2.22, "Se": -1.49}, "charges_of_unlike_sites_e": {"Se1": -1.48, "Se2": -1.49, "Se3": -1.54, "Se4": -1.48, "Se5": -1.48, "Se6": -1.51, "Se7": -1.48}, "mean_basin_volumes_Å3": {"Ba": 30.5, "Al": 6.1, "Se": 37.0}}, "ground_state": {"method": "r²SCAN+rVV10", "program": "our DFT code", "energy_above_hull_meV_per_atom": 14, "magnetic_order": "none"}, "run_times": {"this_property": ["Our DFT code, r²SCAN+rVV10 single point with Bader charges (24 atoms, 64 k-points): 28 s on 16 vCPUs (AMD EPYC)."]}}